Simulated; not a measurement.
{"formula": "La3BO3N2", "space_group": "Pnma", "property": "infrared spectrum", "method": {"name": "r²SCAN, from the harmonic vibrations at Γ and the Born charges", "program": "dft", "known_error": "In our tests of r²SCAN on 200 measured infrared and Raman lines of 41 crystals, half of the frequencies were within 1.6% and nine in ten within 7%, soft ones worst, but no intensity was compared with a measurement."}, "notes": ["By symmetry, the optical modes are 18Ag + 9B1g + 18B2g + 9B3g, seen in Raman spectra alone; 17B1u + 8B2u + 17B3u, seen in infrared spectra alone; and 9Au, seen in neither.", "Only a few kinds of bond are examined in naming a mode's motion, so it may also stretch others.", "The lines are at their harmonic, transverse frequencies. Stability away from Γ wasn't calculated. Intensities are areas, averaged over directions and for a mole of the formula as it's written. A relative one has the largest as 100, and is null where symmetry forbids the line. Brackets give the direction of the field that is absorbed. Only the main shares of the kinetic energy are given.", "The remaining notes are on the crystal's structure and ground state.", "The gap in r²SCAN is typically 20 to 30% too narrow, by our tests."], "caution": "Some of these results are doubtful; see the notes after them.", "values": {"infrared_active_lines": 42, "strongest_line_cm-1": 1125, "its_intensity_km_per_mol": 1863, "total_intensity_km_per_mol": 9978, "highest_polar_longitudinal_frequency_cm-1": 1191, "lines": [{"frequency_cm-1": 54, "symmetry": "B3g", "relative_intensity": null, "raman_active": true, "kinetic_energy": "La 93%"}, {"frequency_cm-1": 63, "symmetry": "B1g", "relative_intensity": null, "raman_active": true, "kinetic_energy": "La 94%"}, {"frequency_cm-1": 66, "symmetry": "Au", "relative_intensity": null, "raman_active": false, "kinetic_energy": "La 88%"}, {"frequency_cm-1": 74, "symmetry": "Au", "relative_intensity": null, "raman_active": false, "kinetic_energy": "La 95%"}, {"frequency_cm-1": 77, "symmetry": "B3u (∥ a)", "relative_intensity": 0, "raman_active": false, "kinetic_energy": "La 93%"}, {"frequency_cm-1": 79, "symmetry": "B1g", "relative_intensity": null, "raman_active": true, "kinetic_energy": "La 93%"}, {"frequency_cm-1": 79, "symmetry": "Ag", "relative_intensity": null, "raman_active": true, "kinetic_energy": "La 94%"}, {"frequency_cm-1": 83, "symmetry": "B2u (∥ b)", "relative_intensity": 1, "raman_active": false, "kinetic_energy": "La 95%"}, {"frequency_cm-1": 83, "symmetry": "B3g", "relative_intensity": null, "raman_active": true, "kinetic_energy": "La 92%"}, {"frequency_cm-1": 88, "symmetry": "Ag", "relative_intensity": null, "raman_active": true, "kinetic_energy": "La 93%"}, {"frequency_cm-1": 89, "symmetry": "Au", "relative_intensity": null, "raman_active": false, "kinetic_energy": "La 87%"}, {"frequency_cm-1": 91, "symmetry": "Ag", "relative_intensity": null, "raman_active": true, "kinetic_energy": "La 88%"}, {"frequency_cm-1": 92, "symmetry": "B1u (∥ c)", "relative_intensity": 0, "raman_active": false, "kinetic_energy": "La 96%"}, {"frequency_cm-1": 97, "symmetry": "B2u (∥ b)", "relative_intensity": 0, "raman_active": false, "kinetic_energy": "La 94%"}, {"frequency_cm-1": 97, "symmetry": "B3g", "relative_intensity": null, "raman_active": true, "kinetic_energy": "La 95%"}, {"frequency_cm-1": 98, "symmetry": "B3u (∥ a)", "relative_intensity": 3, "raman_active": false, "kinetic_energy": "La 97%"}, {"frequency_cm-1": 102, "symmetry": "B2g", "relative_intensity": null, "raman_active": true, "kinetic_energy": "La 95%"}, {"frequency_cm-1": 103, "symmetry": "B1g", "relative_intensity": null, "raman_active": true, "kinetic_energy": "La 96%"}, {"frequency_cm-1": 110, "symmetry": "B2g", "relative_intensity": null, "raman_active": true, "kinetic_energy": "La 96%"}, {"frequency_cm-1": 116, "symmetry": "B1u (∥ c)", "relative_intensity": 0, "raman_active": false, "kinetic_energy": "La 91%"}, {"frequency_cm-1": 125, "symmetry": "B2g", "relative_intensity": null, "raman_active": true, "kinetic_energy": "La 94%"}, {"frequency_cm-1": 136, "symmetry": "B1u (∥ c)", "relative_intensity": 0, "raman_active": false, "kinetic_energy": "La 90%"}, {"frequency_cm-1": 142, "symmetry": "Ag", "relative_intensity": null, "raman_active": true, "kinetic_energy": "La 97%"}, {"frequency_cm-1": 147, "symmetry": "B3u (∥ a)", "relative_intensity": 2, "raman_active": false, "kinetic_energy": "La 87%"}, {"frequency_cm-1": 149, "symmetry": "B2g", "relative_intensity": null, "raman_active": true, "kinetic_energy": "La 91%"}, {"frequency_cm-1": 149, "symmetry": "B2u (∥ b)", "relative_intensity": 10, "raman_active": false, "kinetic_energy": "O 86%", "motion": "turns BON₂ groups"}, {"frequency_cm-1": 151, "symmetry": "B1u (∥ c)", "relative_intensity": 2, "raman_active": false, "kinetic_energy": "La 94%"}, {"frequency_cm-1": 151, "symmetry": "Au", "relative_intensity": null, "raman_active": false, "kinetic_energy": "O 80%, La 17%"}, {"frequency_cm-1": 159, "symmetry": "B2g", "relative_intensity": null, "raman_active": true, "kinetic_energy": "La 84%"}, {"frequency_cm-1": 162, "symmetry": "B3g", "relative_intensity": null, "raman_active": true, "kinetic_energy": "O 89%", "motion": "turns BON₂ groups"}, {"frequency_cm-1": 164, "symmetry": "B1g", "relative_intensity": null, "raman_active": true, "kinetic_energy": "O 92%", "motion": "turns BON₂ groups"}, {"frequency_cm-1": 166, "symmetry": "B3u (∥ a)", "relative_intensity": 0, "raman_active": false, "kinetic_energy": "La 75%, O 18%"}, {"frequency_cm-1": 182, "symmetry": "Ag", "relative_intensity": null, "raman_active": true, "kinetic_energy": "La 50%, O 34%, N 16%"}, {"frequency_cm-1": 183, "symmetry": "B3u (∥ a)", "relative_intensity": 28, "raman_active": false, "kinetic_energy": "La 59%, O 30%", "motion": "stretches La–O"}, {"frequency_cm-1": 184, "symmetry": "B1u (∥ c)", "relative_intensity": 8, "raman_active": false, "kinetic_energy": "O 68%, N 21%"}, {"frequency_cm-1": 190, "symmetry": "Au", "relative_intensity": null, "raman_active": false, "kinetic_energy": "N 64%, O 30%", "motion": "turns BON₂ groups"}, {"frequency_cm-1": 191, "symmetry": "B2g", "relative_intensity": null, "raman_active": true, "kinetic_energy": "La 81%"}, {"frequency_cm-1": 193, "symmetry": "Ag", "relative_intensity": null, "raman_active": true, "kinetic_energy": "La 58%, O 23%"}, {"frequency_cm-1": 195, "symmetry": "B1u (∥ c)", "relative_intensity": 0, "raman_active": false, "kinetic_energy": "La 84%"}, {"frequency_cm-1": 198, "symmetry": "Ag", "relative_intensity": null, "raman_active": true, "kinetic_energy": "La 64%, O 24%"}, {"frequency_cm-1": 199, "symmetry": "B2u (∥ b)", "relative_intensity": 82, "raman_active": false, "kinetic_energy": "N 45%, O 41%", "motion": "stretches La–O"}, {"frequency_cm-1": 205, "symmetry": "B1g", "relative_intensity": null, "raman_active": true, "kinetic_energy": "N 81%", "motion": "turns BON₂ groups"}, {"frequency_cm-1": 207, "symmetry": "B2g", "relative_intensity": null, "raman_active": true, "kinetic_energy": "O 54%, La 22%, N 22%", "motion": "turns BON₂ groups"}, {"frequency_cm-1": 211, "symmetry": "B3u (∥ a)", "relative_intensity": 23, "raman_active": false, "kinetic_energy": "La 55%, O 31%", "motion": "stretches La–O"}, {"frequency_cm-1": 215, "symmetry": "B1u (∥ c)", "relative_intensity": 63, "raman_active": false, "kinetic_energy": "N 45%, O 34%", "motion": "stretches La–O"}, {"frequency_cm-1": 221, "symmetry": "B3u (∥ a)", "relative_intensity": 0, "raman_active": false, "kinetic_energy": "O 51%, N 24%, La 24%", "motion": "turns BON₂ groups"}, {"frequency_cm-1": 222, "symmetry": "B3g", "relative_intensity": null, "raman_active": true, "kinetic_energy": "N 91%", "motion": "turns BON₂ groups"}, {"frequency_cm-1": 233, "symmetry": "Ag", "relative_intensity": null, "raman_active": true, "kinetic_energy": "O 40%, N 39%", "motion": "shifts BON₂ groups"}, {"frequency_cm-1": 240, "symmetry": "B2u (∥ b)", "relative_intensity": 12, "raman_active": false, "kinetic_energy": "N 68%, O 30%", "motion": "turns BON₂ groups"}, {"frequency_cm-1": 241, "symmetry": "B1g", "relative_intensity": null, "raman_active": true, "kinetic_energy": "N 55%, O 36%", "motion": "stretches La–O"}, {"frequency_cm-1": 244, "symmetry": "B2g", "relative_intensity": null, "raman_active": true, "kinetic_energy": "N 50%, O 36%", "motion": "stretches La–O"}, {"frequency_cm-1": 246, "symmetry": "Au", "relative_intensity": null, "raman_active": false, "kinetic_energy": "O 58%, N 39%", "motion": "stretches La–O"}, {"frequency_cm-1": 250, "symmetry": "Ag", "relative_intensity": null, "raman_active": true, "kinetic_energy": "N 61%, La 23%"}, {"frequency_cm-1": 253, "symmetry": "B3u (∥ a)", "relative_intensity": 39, "raman_active": false, "kinetic_energy": "N 40%, O 39%", "motion": "shifts BON₂ groups"}, {"frequency_cm-1": 257, "symmetry": "B1u (∥ c)", "relative_intensity": 19, "raman_active": false, "kinetic_energy": "N 41%, O 34%", "motion": "shifts BON₂ groups"}, {"frequency_cm-1": 259, "symmetry": "B3g", "relative_intensity": null, "raman_active": true, "kinetic_energy": "O 49%, N 44%", "motion": "stretches La–O"}, {"frequency_cm-1": 266, "symmetry": "Au", "relative_intensity": null, "raman_active": false, "kinetic_energy": "N 77%"}, {"frequency_cm-1": 267, "symmetry": "B3g", "relative_intensity": null, "raman_active": true, "kinetic_energy": "O 49%, N 45%", "motion": "stretches La–O"}, {"frequency_cm-1": 275, "symmetry": "B2u (∥ b)", "relative_intensity": 8, "raman_active": false, "kinetic_energy": "N 66%, O 25%"}, {"frequency_cm-1": 281, "symmetry": "B1u (∥ c)", "relative_intensity": 3, "raman_active": false, "kinetic_energy": "O 62%, N 30%", "motion": "stretches La–O"}, {"frequency_cm-1": 289, "symmetry": "B1g", "relative_intensity": null, "raman_active": true, "kinetic_energy": "O 50%, N 45%", "motion": "stretches La–O"}, {"frequency_cm-1": 295, "symmetry": "Ag", "relative_intensity": null, "raman_active": true, "kinetic_energy": "O 78%, La 15%", "motion": "stretches La–O"}, {"frequency_cm-1": 299, "symmetry": "B2g", "relative_intensity": null, "raman_active": true, "kinetic_energy": "O 76%, N 18%", "motion": "stretches La–O"}, {"frequency_cm-1": 299, "symmetry": "B3u (∥ a)", "relative_intensity": 1, "raman_active": false, "kinetic_energy": "O 69%, N 25%", "motion": "stretches La–O"}, {"frequency_cm-1": 338, "symmetry": "Ag", "relative_intensity": null, "raman_active": true, "kinetic_energy": "O 94%", "motion": "stretches La–O"}, {"frequency_cm-1": 348, "symmetry": "B1u (∥ c)", "relative_intensity": 22, "raman_active": false, "kinetic_energy": "O 82%", "motion": "stretches La–O"}, {"frequency_cm-1": 358, "symmetry": "B2g", "relative_intensity": null, "raman_active": true, "kinetic_energy": "O 83%", "motion": "stretches La–O"}, {"frequency_cm-1": 368, "symmetry": "B2g", "relative_intensity": null, "raman_active": true, "kinetic_energy": "O 38%, N 28%, B 21%", "motion": "shifts BON₂ groups"}, {"frequency_cm-1": 387, "symmetry": "B3u (∥ a)", "relative_intensity": 6, "raman_active": false, "kinetic_energy": "O 61%, N 19%", "motion": "stretches La–O"}, {"frequency_cm-1": 394, "symmetry": "B2u (∥ b)", "relative_intensity": 18, "raman_active": false, "kinetic_energy": "O 97%", "motion": "stretches La–O"}, {"frequency_cm-1": 394, "symmetry": "B1g", "relative_intensity": null, "raman_active": true, "kinetic_energy": "O 96%", "motion": "stretches La–O"}, {"frequency_cm-1": 395, "symmetry": "B3g", "relative_intensity": null, "raman_active": true, "kinetic_energy": "O 96%", "motion": "stretches La–O"}, {"frequency_cm-1": 396, "symmetry": "Au", "relative_intensity": null, "raman_active": false, "kinetic_energy": "O 95%", "motion": "stretches La–O"}, {"frequency_cm-1": 409, "symmetry": "B3u (∥ a)", "relative_intensity": 14, "raman_active": false, "kinetic_energy": "O 78%", "motion": "stretches La–O"}, {"frequency_cm-1": 414, "symmetry": "Ag", "relative_intensity": null, "raman_active": true, "kinetic_energy": "O 87%", "motion": "stretches La–O"}, {"frequency_cm-1": 432, "symmetry": "B2g", "relative_intensity": null, "raman_active": true, "kinetic_energy": "O 89%", "motion": "stretches La–O"}, {"frequency_cm-1": 448, "symmetry": "Ag", "relative_intensity": null, "raman_active": true, "kinetic_energy": "O 88%", "motion": "stretches La–O"}, {"frequency_cm-1": 460, "symmetry": "B1u (∥ c)", "relative_intensity": 0, "raman_active": false, "kinetic_energy": "O 90%", "motion": "stretches La–O"}, {"frequency_cm-1": 482, "symmetry": "B2g", "relative_intensity": null, "raman_active": true, "kinetic_energy": "O 78%", "motion": "stretches La–O"}, {"frequency_cm-1": 489, "symmetry": "B1u (∥ c)", "relative_intensity": 3, "raman_active": false, "kinetic_energy": "O 87%", "motion": "stretches La–O"}, {"frequency_cm-1": 496, "symmetry": "B3u (∥ a)", "relative_intensity": 0, "raman_active": false, "kinetic_energy": "O 94%", "motion": "stretches La–O"}, {"frequency_cm-1": 581, "symmetry": "B3u (∥ a)", "relative_intensity": 0, "raman_active": false, "kinetic_energy": "N 61%, O 31%", "motion": "bends BON₂ groups"}, {"frequency_cm-1": 582, "symmetry": "B2g", "relative_intensity": null, "raman_active": true, "kinetic_energy": "N 60%, O 32%", "motion": "bends BON₂ groups"}, {"frequency_cm-1": 600, "symmetry": "B3u (∥ a)", "relative_intensity": 0, "raman_active": false, "kinetic_energy": "N 67%, O 29%", "motion": "bends BON₂ groups"}, {"frequency_cm-1": 601, "symmetry": "Ag", "relative_intensity": null, "raman_active": true, "kinetic_energy": "N 65%, O 31%", "motion": "bends BON₂ groups"}, {"frequency_cm-1": 607, "symmetry": "B2g", "relative_intensity": null, "raman_active": true, "kinetic_energy": "N 68%, O 28%", "motion": "bends BON₂ groups"}, {"frequency_cm-1": 614, "symmetry": "B1u (∥ c)", "relative_intensity": 0, "raman_active": false, "kinetic_energy": "N 59%, O 30%", "motion": "bends BON₂ groups"}, {"frequency_cm-1": 616, "symmetry": "Ag", "relative_intensity": null, "raman_active": true, "kinetic_energy": "N 57%, O 33%", "motion": "bends BON₂ groups"}, {"frequency_cm-1": 617, "symmetry": "B1u (∥ c)", "relative_intensity": 0, "raman_active": false, "kinetic_energy": "N 60%, O 34%", "motion": "bends BON₂ groups"}, {"frequency_cm-1": 769, "symmetry": "B2u (∥ b)", "relative_intensity": 4, "raman_active": false, "kinetic_energy": "B 85%", "motion": "bends BON₂ groups"}, {"frequency_cm-1": 769, "symmetry": "B3g", "relative_intensity": null, "raman_active": true, "kinetic_energy": "B 85%", "motion": "bends BON₂ groups"}, {"frequency_cm-1": 770, "symmetry": "Au", "relative_intensity": null, "raman_active": false, "kinetic_energy": "B 85%", "motion": "bends BON₂ groups"}, {"frequency_cm-1": 770, "symmetry": "B1g", "relative_intensity": null, "raman_active": true, "kinetic_energy": "B 85%", "motion": "bends BON₂ groups"}, {"frequency_cm-1": 873, "symmetry": "B1u (∥ c)", "relative_intensity": 0, "raman_active": false, "kinetic_energy": "N 63%, O 32%", "motion": "stretches B–N symmetrically"}, {"frequency_cm-1": 874, "symmetry": "B2g", "relative_intensity": null, "raman_active": true, "kinetic_energy": "N 62%, O 33%", "motion": "stretches B–N symmetrically"}, {"frequency_cm-1": 875, "symmetry": "Ag", "relative_intensity": null, "raman_active": true, "kinetic_energy": "N 64%, O 32%", "motion": "stretches B–N symmetrically"}, {"frequency_cm-1": 877, "symmetry": "B3u (∥ a)", "relative_intensity": 4, "raman_active": false, "kinetic_energy": "N 58%, O 34%", "motion": "stretches B–N symmetrically"}, {"frequency_cm-1": 1056, "symmetry": "B3u (∥ a)", "relative_intensity": 52, "raman_active": false, "kinetic_energy": "B 68%, N 25%", "motion": "stretches B–O"}, {"frequency_cm-1": 1069, "symmetry": "B1u (∥ c)", "relative_intensity": 3, "raman_active": false, "kinetic_energy": "B 69%, N 21%", "motion": "stretches B–O"}, {"frequency_cm-1": 1073, "symmetry": "Ag", "relative_intensity": null, "raman_active": true, "kinetic_energy": "B 70%, N 20%", "motion": "stretches B–O"}, {"frequency_cm-1": 1106, "symmetry": "B2g", "relative_intensity": null, "raman_active": true, "kinetic_energy": "B 65%, N 25%", "motion": "stretches B–O"}, {"frequency_cm-1": 1125, "symmetry": "B1u (∥ c)", "relative_intensity": 100, "raman_active": false, "kinetic_energy": "B 72%, N 28%", "motion": "stretches B–N antisymmetrically"}, {"frequency_cm-1": 1127, "symmetry": "Ag", "relative_intensity": null, "raman_active": true, "kinetic_energy": "B 72%, N 28%", "motion": "stretches B–N antisymmetrically"}, {"frequency_cm-1": 1179, "symmetry": "B2g", "relative_intensity": null, "raman_active": true, "kinetic_energy": "B 68%, N 31%", "motion": "stretches B–N antisymmetrically"}, {"frequency_cm-1": 1189, "symmetry": "B3u (∥ a)", "relative_intensity": 2, "raman_active": false, "kinetic_energy": "B 67%, N 32%", "motion": "stretches B–N antisymmetrically"}]}, "structure": {"cell": {"a": 12.721, "b": 3.706, "c": 11.029}, "sites": [["La", "4c", 0.1146, 0.25, 0.1101], ["La", "4c", 0.1275, 0.25, 0.7253], ["La", "4c", 0.3844, 0.25, 0.9172], ["B", "4c", 0.2902, 0.25, 0.4181], ["O", "4c", 0.4032, 0.25, 0.4211], ["O", "4c", 0.4464, 0.25, 0.7102], ["O", "4c", 0.4668, 0.25, 0.1102], ["N", "4c", 0.2329, 0.25, 0.5319], ["N", "4c", 0.2384, 0.25, 0.3002]], "relaxed_in": "r²SCAN", "starting_structure": "a calculated one from the Materials Project"}, "ground_state": {"method": "r²SCAN", "program": "dft", "energy_above_hull_meV_per_atom": 7, "magnetic_order": "none"}, "notes_on_the_results": {"notes": ["The second strongest line, at 199 cm⁻¹, is 82% as strong as the strongest, so a small error could make them change places.", "The Born charges, as means over directions and each element's atoms, are 4.11 for La, 1.53 for B, −2.70 for O and −2.89 for N. A line's dipole needn't follow from the mean Born charges, since their principal values run from −0.32 to 2.81 for B, from −3.36 to −1.48 for O and from −3.83 to −2.40 for N."]}, "run_times": {"this_property": ["r²SCAN DFPT Γ-point phonons, permittivity and Born charges with their ground state (36 atoms, 60 k-points, further k-points of its own for the field's response): 5.7 min on 16 vCPUs (AMD EPYC)."]}}